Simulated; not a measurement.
{"formula": "BaGdO3", "space_group": "Imma", "property": "relaxed structure and formation energy", "method": {"name": "r²SCAN", "program": "dft", "known_error": "On oxides and halides in our tests, it missed measured formation enthalpies by 0.07 eV per atom and volumes by 1% on average. Its competing phases and elements may have used any of our builds. Put on one zero, their energies agreed within 0.13 meV per atom in nine of ten, but about one magnetic run in fifty ended in another state."}, "notes": ["A learned potential took the relaxation's first steps, and DFT finished it. No distortion of lower symmetry was looked for, except any that an order of spins or orbitals brings, so the crystal may be unstable against one.", "The hull is built from a list of measured and predicted phases of these elements, in the same method. Most of those were relaxed by a learned potential and then loosely by DFT, which in a few left the potential's cell as it was.", "The states at the Fermi level are averaged over about 0.1 eV.", "A label such as O1 counts that element's sites, in the structure's order.", "The formation energy is relative to bcc Ba, ferromagnetic hcp Gd and O₂ molecules.", "Without a U, r²SCAN can turn an insulating oxide or halide with moments into a metal.", "r²SCAN can choose the wrong magnetic order in a metal."], "structure": {"cell": {"a": 6.159, "b": 8.713, "c": 6.236}, "sites": [["Ba", "4e", 0, 0.25, 0.4918], ["Gd", "4a", 0, 0, 0], ["O", "4e", 0, 0.25, 0.9237], ["O", "8g", 0.25, 0.0431, 0.25]], "relaxed_in": "r²SCAN", "before_relaxation": {"source": "a guess, made by putting other elements into another crystal's structure, and relaxing or resizing it with learned potentials", "space_group": "Imma", "cell": {"a": 6.167, "b": 8.723, "c": 6.235}, "sites": [["Ba", "4e", 0, 0.25, 0.4913], ["Gd", "4a", 0, 0, 0], ["O", "4e", 0, 0.25, 0.924], ["O", "8g", 0.25, 0.044, 0.25]]}}, "values": {"formation_energy_eV_per_atom": -2.94, "energy_above_hull_meV_per_atom": 121, "cohesive_energy_eV_per_atom": 5.86, "band_gap_eV": 0.0, "states_at_fermi_level_per_eV_per_atom": 0.29, "unenhanced_sommerfeld_coefficient_mJ_per_K2_per_mol_of_atoms": 0.67, "density_g_per_cm3": 6.8, "volume_Å3_per_atom": 16.73, "magnetic_order": "ferromagnetic", "kind_of_order_is_decided_in_this_method": true, "net_moment_μB_per_formula_unit": 6.0, "dimensions_of_bonding": 3, "is_polar": false, "nearest_neighbours_Å": {"Gd–O": 2.22, "Ba–O": 2.69}, "neighbours": {"Ba": "11 O at 2.69 to 3.39 Å [1 more O at 3.54 Å]", "Gd": "6 O (4 at 2.22 and 2 at 2.23 Å) [GdO₆ octahedron]", "O1": "2 Gd at 2.23 Å (155° apart) and 3 Ba (1 at 2.69 and 2 at 3.12 Å)", "O2": "2 Gd at 2.22 Å (161° apart) and 4 Ba (2 at 2.81 and 2 at 3.39 Å)"}, "shortest_distances_of_other_pairs_Å": {"Ba–Gd": 3.76}, "lowest_mixture_of_other_formulas": [{"formula": "BaGd2O4", "space_group": "Pnma", "share_of_atoms": 0.7, "formation_energy_eV_per_atom": -3.479, "structure_is_from": "the Materials Project"}, {"formula": "BaO2", "space_group": "I4/mmm", "share_of_atoms": 0.3, "formation_energy_eV_per_atom": -2.087, "structure_is_from": "the Materials Project"}], "energy_above_that_mixture_meV_per_atom": 121}, "notes_on_the_results": {"notes": ["Through its 11 O, Ba shares faces with 4 Ba and 6 Gd, edges with 2 Ba and 2 Gd, and corners with 10 Ba. Through its 6 O, Gd shares faces with 6 Ba, edges with 2 Ba, and corners with 6 Gd (Gd–O–Gd 155 to 161°).", "Another structure of this formula, one built by analogy with a form of BaCeO₃, in space group Pnma, is level with the crystal, and has nearly the same volume.", "The relaxed crystal is itself among the listed phases, one built by analogy with a form of BaCeO₃.", "Its electrons could fill whole bands, but these overlap the next by at least 0.80 eV."]}, "run_times": {"relaxation_and_ground_state": ["The learned potential PET-OMat, first guess at the structure, which DFT may not use (10 atoms): 9 s on 4 vCPUs (Intel Xeon).", "r²SCAN single point, 5 runs (10 atoms, spin-polarised): from 14 s (4×4×4 k-mesh) to 24 s (192 k-points, light settings) on 4 vCPUs (AMD EPYC), summing to 1.7 min.", "r²SCAN single point, 11 runs (spin-polarised): from 8 s (20 atoms, 90 k-points, light settings) to 42 s (20 atoms, 256 k-points) on 16 vCPUs (AMD EPYC), summing to 3.3 min.", "r²SCAN relaxation, 3 runs (spin-polarised, 5 steps): from 18 s (10 atoms, 6×6×6 k-mesh) to 73 s (20 atoms, 256 k-points) on 16 vCPUs (AMD EPYC), summing to 2.0 min.", "r²SCAN single point with band energies, 2 runs (10 atoms, 8×8×8 k-mesh, spin-polarised): 20 s (bands at 31 k-points) and 30 s (bands at 225 k-points) on 16 vCPUs (AMD EPYC).", "Together these used 1.8 vCPU-hours."]}}